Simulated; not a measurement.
{"formula": "Ce4MgTi3O12", "space_group": "P-1", "property": "refractive index and optical absorption", "method": {"name": "r²SCAN+U by independent particles, moved to HSE06's gap, without excitons, local fields, phonons or spin–orbit coupling", "program": "dft", "known_error": "We have no test on magnets, and in our tests on 54 other crystals with direct gaps over 1.2 eV, it missed the refractive index measured below the gap by 3% on average."}, "notes": ["In a magnet one shift for all transitions is crude, and those within an ion's own shell, which colour many such crystals, are missing. r²SCAN+U misplaces the f levels of Ce, so the transitions from or to them are unreliable.", "Spin–orbit coupling, which is left out, splits a partly filled f shell, and may change the gap and this spectrum markedly.", "HSE06 can hold up moments and open a false gap in a compound that is really a metal, as many with one d electron or a mixed valence are.", "The onsets share the error of HSE06's gap. In our tests on 44 magnetic insulators of 3d metals, HSE06 missed the measured gap, mostly an edge of absorption, by 0.7 eV on average, and was usually too wide.", "Coordinates of k are in the reciprocal axes of the conventional cell.", "The remaining notes are on the crystal's structure and ground state.", "In our tests on oxides, the gap in r²SCAN with a U missed measured ones by 0.5 eV on average, and was about as often too wide as too narrow.", "r²SCAN+U can choose the wrong magnetic order, or give one to a crystal that really has none."], "caution": "The crystal's structure or ground state is in some doubt; see the notes after the results.", "values": {"refractive_index_at_long_wavelengths": 2.36, "electronic_permittivity": 5.58, "refractive_index_at_589_nm": 2.5, "refractive_index_at_589_nm_by_polarisation": {"at 11° from c": 1.76, "along a": 2.62, "at 12° from b": 3.0}, "birefringence_at_long_wavelengths": 0.116, "birefringence_at_589_nm": 1.237, "abbe_number": null, "onset_of_direct_absorption_at_1_per_μm_eV": 1.59, "onset_above_band_gap_eV": 0.14, "onset_of_direct_absorption_at_10_per_μm_eV": 1.75, "direct_absorption_at_589_nm_per_μm": 13, "efficiency_of_an_ideal_solar_cell_0.5_μm_thick_by_direct_absorption_percent": 27.7}, "structure": {"cell": {"a": 5.558, "b": 5.625, "c": 7.857, "alpha": 89.32, "beta": 90.15, "gamma": 90.38}, "sites": [["Ce", "2i", 0.0117, 0.5494, 0.752], ["Ce", "2i", 0.4954, 0.043, 0.7517], ["Mg", "1a", 0, 0, 0], ["Ti", "1b", 0, 0, 0.5], ["Ti", "1e", 0.5, 0.5, 0], ["Ti", "1h", 0.5, 0.5, 0.5], ["O", "2i", 0.0858, 0.0188, 0.254], ["O", "2i", 0.2073, 0.3045, 0.544], ["O", "2i", 0.2179, 0.2996, 0.9555], ["O", "2i", 0.2987, 0.7996, 0.5454], ["O", "2i", 0.299, 0.7842, 0.9553], ["O", "2i", 0.4148, 0.5163, 0.2433]], "relaxed_in": "r²SCAN+U (U = 1 eV on Ce and 1.4 eV on Ti)", "starting_structure": "a guess, made by putting other elements into another crystal's structure, and relaxing or resizing it with learned potentials"}, "ground_state": {"method": "r²SCAN+U", "program": "dft", "energy_above_hull_meV_per_atom": 0, "magnetic_order": "ferromagnetic", "kind_of_order_is_decided_in_this_method": false}, "notes_on_the_results": {"notes": ["Every transition is moved up by 0.72 eV, which makes the least direct gap 1.54 eV, as in HSE06. The band gap in HSE06 is 1.45 eV, and without phonons nothing is absorbed between the two.", "The transition across r²SCAN+U's least direct gap, at the zone-boundary point k = (−0.5, 0.5, 0.5), is weak: its Kane energy 2|p|²/m is 0.03 eV, as a mean over polarisations. No transition at that point up to 3.0 eV higher has a mean Kane energy of 1 eV.", "Some polarisation reaches 1 per μm at 1.54 eV, and at 1.66 eV all of them do, a spread of 0.12 eV. The first polarisation lies at 10° from c and the last at 41° from a, 80° apart.", "Up to 9 eV, the mean ε₂, smoothed by 0.1 eV, has peaks of 3.3 at 1.8 eV and 4.6 at 6.5 eV.", "Light of 589 nm lies above the direct gap, so the index there is the real part of a complex one, which we haven't tested and which can change fast with the wavelength. The mean index doesn't rise from 656 nm to 486, where it is 2.36 and 2.05, so it has no Abbe number.", "Sunlight (AM1.5G) offers 31.0 mA/cm² above the band gap of 1.45 eV, of which a film 500 nm thick on a mirror, with no reflection at its front, absorbs 26.3 by direct transitions. With only the radiative loss of a perfect absorber with that gap, a film's efficiency would be 27.7%.", "The remaining notes are on the crystal's structure and ground state.", "The magnetic order is undecided, since the lowest states are too close to rank with confidence."]}, "run_times": {"this_property": ["HSE06 single point with band energies (20 atoms, 36 k-points, bands at 8 k-points, spin-polarised): 35 min on 16 vCPUs (Intel Xeon).", "r²SCAN+U single point with independent-particle optics, 2 runs (20 atoms, 192 k-points, spin-polarised): 17 min (1 k-point for the optics, 89 empty bands) and 30 min (119 empty bands, k·p interpolation between the k-points) on 16 vCPUs (Intel Xeon).", "Together these used 22 vCPU-hours."]}}